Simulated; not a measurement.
{"title": "The resistivity that dilute Cu adds to Nb", "method": "Plane-wave PAW DFT in our DFT code, at 570 eV with a Fermi–Dirac smearing of 0.1 eV. In a small cell of 64 sites, r²SCAN relaxed each defect from one or more shaken starts with no symmetry, and the lowest end was searched for lower electronic and magnetic states in each functional but LAK, which is run without spin, and only where r²SCAN finds no moment. A moment that gains under 0.01 eV is dropped. That form, and up to two within 0.2 eV of it, were then relaxed with their symmetry held in a large cell of 216 sites at the crystal's own lattice, which chose between them. The resistivity is that of a lone defect in the infinite metal, to all orders in the large cell's self-consistent potential (on 4×4×4 k-points), and is averaged over its equivalent sites and orientations. One at.% is one defect for each 100 of the crystal's atoms. PBEsol, RPBE and LAK take the same structure, scaled to their own volume of the crystal. It's the cold, dilute limit, with no phonons, clusters or Kondo effect, and with no spin–orbit coupling unless that is named.", "our tests": "In our r²SCAN tests on about ten symmetric defects in six good metals, a denser mesh or a smearing of 0.04 eV changed the resistivity by at most 2%, and a cell of half the size by at most 4% (or 5% for one very weak scatterer). On 28 impurities' places, about twice as many fresh starts of the same kinds found nothing lower by more than about 0.01 eV, but other kinds of start often did. The functionals' spread is no bound on the error. Where H, B, C, N, O, F, P, S, Cl or Ar stands for a host atom, it was also searched from farther off that site. That found a lower form or pair at about one site in five, as their records say. Other guests had that search only in a few roomy hosts. About 600 of the searched sites also had a wider search in VASP, which led to a still lower form or pair at about 4% of them, so some of the rest probably have one too.", "lab check": "This method passed its lab check on elemental metals. The main method differed from the measured residual resistivities of 67 solutes and vacancies, in 12 elemental metals, by 30% on average, where our limit for passing is 35%. The 6 vacancies were off by a factor of 1.6 on average (5 too high), and the 12 solutes in cobalt by a factor of 1.6 on average (11 too low). The worst was a magnetic solute, too low by a factor of 4.9 in r²SCAN, but within a quarter in three other functionals. The main method differed from 6 less certain values, among them Ru's only two, by a factor of 2.3 on average. We found no measurement for Rh, Ir or a compound.", "host": {"formula": "Nb", "structure": "bcc", "space group": "Im-3m (229)", "a, b and c in r²SCAN, Å": [3.304, 3.304, 3.304]}, "defects": [{"defect": "Cu on the Nb site", "the added resistivity in the dilute limit, in µΩ·cm per at.%, as a mean over directions": {"r²SCAN": 3.67, "PBEsol": 3.57, "RPBE": 3.67, "LAK": 3.92}, "the methods' range, as % of their mean": 9, "that resistivity from the small cell, in r²SCAN": {"relaxed": 3.65, "with the host's atoms left on their sites": 3.4}, "the relaxed defect, in r²SCAN": {"nearest atoms' distances from it, Å (and those of their sites in the perfect crystal)": ["8 Nb at 2.84 (2.86)", "6 Nb at 3.28 (3.30)"], "largest move of a host atom, Å": 0.02, "swelling of the crystal at a fixed number of sites, Å³, from the stress": -6.1, "Bader charge, e": -0.87}, "search": {"starts": 1}}], "series": ["The resistivity of Cu in place of an atom in conductors for wiring", "The resistivity of foreign atoms on the Nb site of Nb"], "structures, in r²SCAN": {"crystal": {"primitive vectors, Å": [[-1.6522, 1.6522, 1.6522], [1.6522, -1.6522, 1.6522], [1.6522, 1.6522, -1.6522]], "atoms, Å": ["Nb 0 0 0"], "supercell, in primitive vectors": [[6, 0, 0], [0, 6, 0], [0, 0, 6]]}, "Cu on the Nb site": {"place in the crystal, Å": [0.0, 0.0, 0.0], "nearest atoms, from there": ["Cu 0 0 0", "Nb 1.641 1.641 -1.641", "Nb -1.641 -1.641 1.641", "Nb 1.641 -1.641 1.641", "Nb -1.641 1.641 -1.641", "Nb -1.641 1.641 1.641", "Nb 1.641 1.641 1.641", "Nb 1.641 -1.641 -1.641", "Nb -1.641 -1.641 -1.641", "Nb 3.281 0 0", "Nb -3.281 0 0", "Nb 0 3.281 0", "Nb 0 0 3.281", "Nb 0 -3.281 0", "Nb 0 0 -3.281", "Nb 0 -3.295 3.295", "Nb 0 3.295 -3.295", "Nb -3.295 0 3.295", "Nb 3.295 3.295 0", "Nb 3.295 0 3.295", "Nb -3.295 3.295 0", "Nb 0 3.295 3.295", "Nb 0 -3.295 -3.295", "Nb 3.295 0 -3.295", "Nb 3.295 -3.295 0", "Nb -3.295 0 -3.295", "Nb -3.295 -3.295 0"]}}, "run_times": ["r²SCAN relaxation of the perfect crystal in our DFT code (1 atoms): 4 s on 8 vCPUs (AMD EPYC).", "r²SCAN relaxations from several starts, without symmetry, in our DFT code (64 atoms): 1,233 s on 16 vCPUs (AMD EPYC 9755).", "r²SCAN search for lower electronic states in our DFT code (64 atoms): 266 s on 16 vCPUs (AMD EPYC).", "PBEsol stresses of the perfect crystal, for its volume, in our DFT code (1 atoms): 7 s on 8 vCPUs (AMD EPYC).", "PBEsol search for lower electronic states in our DFT code (64 atoms): 118 s on 16 vCPUs (AMD EPYC 9R45).", "RPBE stresses of the perfect crystal, for its volume, in our DFT code (1 atoms): 7 s on 8 vCPUs (AMD EPYC).", "RPBE search for lower electronic states in our DFT code (64 atoms): 268 s on 16 vCPUs (Intel Xeon).", "r²SCAN relaxation in our DFT code (216 atoms): 213 s on 16 vCPUs (Intel Xeon 6975P-C).", "r²SCAN residual resistivity in our DFT code, 3 runs (64 to 216 atoms): 51 to 434 s each on 16 vCPUs (AMD EPYC, Intel Xeon).", "PBEsol residual resistivity in our DFT code (216 atoms): 402 s on 16 vCPUs (AMD EPYC).", "RPBE residual resistivity in our DFT code (216 atoms): 588 s on 16 vCPUs (Intel Xeon 6975P-C).", "LAK stresses of the perfect crystal, for its volume, in our DFT code (1 atoms): 10 s on 8 vCPUs (AMD EPYC).", "LAK residual resistivity in our DFT code (216 atoms): 871 s on 16 vCPUs (Intel Xeon 6975P-C).", "r²SCAN single point on the perfect supercell in our DFT code, 2 runs (64 to 216 atoms): 40 to 60 s each on 16 vCPUs (AMD EPYC, Intel Xeon).", "PBEsol single point on the perfect supercell in our DFT code (216 atoms): 57 s on 16 vCPUs (AMD EPYC).", "RPBE single point on the perfect supercell in our DFT code (216 atoms): 57 s on 16 vCPUs (AMD EPYC).", "r²SCAN stresses of the perfect crystal, for its volume, in our DFT code (1 atoms): 8 s on 8 vCPUs (AMD EPYC)."]}